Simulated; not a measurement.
{"formula": "Ca2YIn2", "space_group": "P4/mbm", "property": "electric field gradients and quadrupole couplings", "method": {"name": "r²SCAN", "program": "dft", "known_error": "In our tests on 74 crystals, none a known magnet or with a U, 83 quadrupole couplings lay typically 10% from the measured ones, but small ones can be far off, and in four salts with nearly degenerate d orbitals Fe's Mössbauer splittings were mostly 1.6 to 3 times too large."}, "notes": ["The gradients are for atoms at rest. Vzz is the tensor's principal value of largest size. A coupling is the size of eQVzz/h, for the isotope's tabulated quadrupole moment Q (Stone, IAEA, INDC(NDS)-0833, 2021).", "Spin–orbit coupling is left out, which can move the gradients at and beside In. In our tests it moved some heavy elements' by next to nothing, and Bi's in Bi₂Se₃ by over half.", "The gradients are those of the magnetic state, whose order, uneven filling of the orbitals or slight distortion can give a site a gradient or an asymmetry that the structure's symmetry forbids. Where it makes a site's atoms differ, the largest is given. An NQR line leaves out the hyperfine field of that order, which would split it."], "caution": "Some of these results are doubtful; see the notes after them.", "structure": {"cell": {"a": 8.628, "c": 4.106}, "sites": [["Ca", "4g", 0.1699, 0.6699, 0], ["Y", "2b", 0, 0, 0.5], ["In", "4h", 0.3718, 0.8718, 0.5]], "relaxed_in": "r²SCAN", "starting_structure": "a calculated one from the Alexandria database"}, "values": {"sites": {"Ca": {"Vzz_1e21_V_per_m2": null}, "Y": {"Vzz_1e21_V_per_m2": null}, "In": {"Vzz_1e21_V_per_m2": 16.4, "asymmetry": 0.84, "Vzz_axis": "along c", "isotope": "115In", "quadrupole_coupling_size_MHz": 305, "highest_NQR_line_MHz": 47.8}}}, "ground_state": {"method": "r²SCAN", "program": "dft", "energy_above_hull_meV_per_atom": 99, "magnetic_order": "ferromagnetic", "kind_of_order_is_decided_in_this_method": false}, "notes_on_the_results": {"notes": ["In 10²¹ V/m², Vzz comes out as +0.58 (asymmetry 0.44) at Ca and +6.2 (asymmetry 0.00) at Y. That isn't given as a value, since it changes much with the k-points.", "Where the asymmetry is near 1, Vzz's sign and axis say little.", "The remaining notes are on the crystal's structure and ground state.", "The magnetic order is undecided, since the lowest states are too close to rank with confidence. DFT often gives a metal weak moments that the real one lacks, so this one's may not be real."]}, "run_times": {"this_property": ["r²SCAN single point with electric field gradients, 2 runs (10 atoms, spin-polarised): 98 s (648 k-points) and 14 min (1,274 k-points) on 16 vCPUs (Intel Xeon).", "r²SCAN single point, 2 runs (10 atoms, 288 k-points, spin-polarised): 36 to 50 s each on 16 vCPUs (Intel Xeon).", "Together these used 4.5 vCPU-hours."]}}